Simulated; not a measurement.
{"what": "Modifying a surface, as before an etch: added O, on bare NiSi(010), in the setting Pnma, whose b is the shortest axis", "coverage": "4 O atoms in the cell, which is 3.5 per nm², or 1 for each (1×1) cell of the unreconstructed face", "series": "The coverage changes, through 1, 4, 8, 12, 16, 24 and 32 in the cell.", "method": "Plane-wave PAW DFT in our DFT code, with a smooth cutoff centred on 570 eV, a shifted 3×3 mesh, a dipole correction, and Gaussian smearing of 0.2 eV, extrapolated to zero. Slabs and gases were relaxed in r²SCAN+rVV10. RPBE and rev-vdW-DF2 are single points on the r²SCAN+rVV10 structures and lattice, and of those only rev-vdW-DF2 has dispersion. The cell keeps the untreated lattice, so a modified layer can be strained. Energies have no zero-point, thermal or spin–orbit terms, and none is a barrier. Each slab's energy had a search for lower electronic states, spin-polarised ones included. Each gas is the lowest of a few shapes, in each functional's own lowest spin, which needn't be the measured ground state.", "starting_surface": "Ni₄₀Si₄₀, over 112.9 Å². The slab was cut from the bulk crystal, with 5 atomic layers. The lowest 2 are held at the bulk's places. This five-layer slab takes a (1×2) distortion of up to 0.5 Å, which is calculated and not a measured one, and an adsorbate can change it.", "search": "Basin hopping with short anneals, on the learned potentials PET-MAD-XS and PET-MAD-S (1.6), which have no spin, tried 5,905 structures, with the added atoms on the surface, in its bonds and beneath it. From the lowest, 200 more were tried on another learned potential. The lowest structures at a neighbouring coverage (after a further search) and with other added elements were also tried here, first on a learned potential. The surface's own atoms could move, but none was added or lost. A structure didn't count if a molecule had come off, if two like added atoms had bonded, if one lay among the held atoms, or if it stood over 6 Å above the starting top. DFT calculated 20 of them and relaxed 4, with PET-MAD-S choosing the optimiser's steps. DFT ranked them without spin, apart from the few that had a search for lower states, and then tried 8 of the others again with spin. The lowest in this cell needn't be the real surface's form, nor one that it can reach.", "known_errors": "This surface's values haven't been checked against measurements. On elemental metals, r²SCAN+rVV10 overbound 14 measured adatoms by a mean 12% of their bonds (0.41 eV), and RPBE erred by 5%. Against nine measured enthalpies of reactions among main-group gases, the bare electronic energies were off by a mean 2% (0.16 eV) in r²SCAN+rVV10, 8% in RPBE, 5% in rev-vdW-DF2 and 2% in HSE06. Against four of tungsten's fluorides, which also lack spin–orbit coupling, r²SCAN+rVV10 overbound by a mean 7% (0.9 eV). Removal energies haven't been checked against measurements, and aren't etch rates. They can jump by several eV between coverages, with how well the hole heals. Of about 1,600 whose remaining atoms another calculation also reached, a fifth were over 10% lower with the rest in its lowest known form. RPBE's removal energies can be far below the others'. In one test each on Si, TiN and HfO₂, relaxing the slabs in RPBE at its own volume raised them by 1, 5 and 19% (up to 0.65 eV), which closed under a fifth of that difference. A second search, twice as hard and from another seed, ended over 0.05 eV a cell above or below the first in 3 of 78 plain overlayers, and in 33 of 76 rebuilt layers. Those 33 differed by a median 3% of the mean reaction energy (0.04 eV), and four by over 10%. On the same structures and one k-point, VASP differed from our DFT code by a mean 0.7% in both 173 reaction energies (0.01 eV) and 100 removal energies (0.03 eV). Lower structures can still have been missed. A rebuilt layer's shift of levels depends on the structure that its search ended in, which all the methods share. In 76 such layers a second search moved it by a mean 22% (0.24 eV) in r²SCAN+rVV10, and by up to 2 eV, with a change of sign. It moved 78 plain overlayers' shifts by a mean 4%, and seven of those by 0.05 to 0.5 eV.", "lowest_structure_in_r²SCAN+rVV10": "Back bonds broken in the cell: 4. Added atoms that lie beneath a neighbour: 0.", "reaction_energies_eV (negative is downhill)": [{"reaction": "1/2 O₂(g) → O(surface)", "mean_from_the_starting_surface": {"r²SCAN+rVV10": -3.88, "RPBE": -3.25, "rev-vdW-DF2": -3.73}, "methods_on_its_sign": "they agree", "mean_from_1_to_4_in_the_cell": {"r²SCAN+rVV10": -3.92, "RPBE": -3.34, "rev-vdW-DF2": -3.8}}, {"reaction": "O(g) → O(surface)", "mean_from_the_starting_surface": {"r²SCAN+rVV10": -6.71, "RPBE": -6.15, "rev-vdW-DF2": -6.81}, "methods_on_its_sign": "they agree"}, {"reaction": "H₂O(g) → O(surface) + H₂(g)", "mean_from_the_starting_surface": {"r²SCAN+rVV10": -1.4, "RPBE": -0.89, "rev-vdW-DF2": -1.31}, "methods_on_its_sign": "they agree"}], "taking_off_an_atom": {"about": "The energy to take one atom of the surface into the gas, alone or with ligands from within 5 Å. PET-MAD-S ranked up to 12 unlike atoms that have enough within that reach, mostly with only their own and the nearest others, and DFT relaxed what the easiest of those left behind. That had no further search, so each value is an upper bound on its reaction's energy in this cell. A lone atom was taken from a modified site. Bonds and moves are net changes, since a like atom can drop into the hole. Only these products were tried.", "from_this_surface": [{"leaves_as": "NiO(g)", "its_unpaired_electrons_in_r²SCAN+rVV10": 2, "energy_eV": {"r²SCAN+rVV10": 8.41, "RPBE": 6.96, "rev-vdW-DF2": 7.86}, "methods_on_the_sign": "they agree", "bonds_cut": {"Ni–Si": 4, "Si–O": 2}, "its_ligands": "It had none of its 1 ligand, and took 1 from other atoms.", "atoms_tried": 4, "largest_move_of_the_rest_Å": 0.18}, {"leaves_as": "SiO(g)", "its_unpaired_electrons_in_r²SCAN+rVV10": 0, "energy_eV": {"r²SCAN+rVV10": 4.68, "RPBE": 3.45, "rev-vdW-DF2": 4.12}, "methods_on_the_sign": "they agree", "bonds_cut": {"Ni–Si": 4, "Si–O": 1}, "its_ligands": "It had 1 of its 1 ligand already.", "atoms_tried": 3, "largest_move_of_the_rest_Å": 0.21}], "from_the_starting_surface": [{"leaves_as": "Ni(g)", "its_unpaired_electrons_in_r²SCAN+rVV10": 2, "energy_eV": {"r²SCAN+rVV10": 5.79, "RPBE": 5.2, "rev-vdW-DF2": 5.89}, "methods_on_the_sign": "they agree", "bonds_cut": {"Ni–Si": 4}, "atoms_tried": 3, "largest_move_of_the_rest_Å": 0.39, "with_the_rest_in_its_lowest_known_form": {"about": "Another calculation reached a lower structure of the remaining atoms, by taking NiO off the surface with added O (1 in the cell). Getting there from this one may take several hops, which weren't calculated.", "energy_eV": {"r²SCAN+rVV10": 5.63, "RPBE": 5.11, "rev-vdW-DF2": 5.75}}}]}, "the_modified_layer": {"about": "All in r²SCAN+rVV10, as means over each group. For the surface's own atoms, two numbers are the values before and after the modification. Bonds are judged by distance. A back bond joins two of the starting surface's atoms, other than H and terminal groups, and counts as broken once it's 25% longer or another atom has gone into it. ICOHP (more negative for a stronger covalent bond, and not a bond energy) and the bond order ICOBI come from our DFT code's own, still provisional projection, and compare only between bonds of the same elements. Bader's charges are left out where their basins are in doubt. Löwdin's depend on the projection, and show only trends.", "added_atoms": [{"atoms": "4 O, bonded to 2 Si", "height_over_those_Å": 1.01, "Bader_charge_e": -1.64, "Löwdin_charge_e": -0.74, "O–Si": {"length_Å": 1.698, "ICOHP_eV": -7.48, "ICOBI": 0.72}}], "lowest_and_highest_added_atom_over_the_starting_top_Å": [1.11, 1.12], "mean_distance_to_the_nearest_like_added_atom_Å": {"O": 5.09}, "the_surface's_atoms": [{"atoms": "8 Si, bonded to 1 O of the added atoms", "rise_Å": 0.13, "Bader_charge_e": [0.29, 1.12], "change_of_Löwdin_charge_e": 0.5, "back_bonds_an_atom": {"before": 5.0, "kept": 4.5, "broken": 0.5}, "kept_back_bonds": {"to": "Ni, Si", "length_Å": [2.365, 2.386], "ICOHP_eV": [-2.22, -2.2], "ICOBI": [0.362, 0.344]}}], "broken_back_bonds_in_the_cell": 4}, "levels_eV": {"work_function_before_and_after": {"r²SCAN+rVV10": [4.78, 5.17], "RPBE": [4.55, 4.92], "rev-vdW-DF2": [4.87, 5.28]}, "its_change": {"r²SCAN+rVV10": 0.39, "RPBE": 0.38, "rev-vdW-DF2": 0.41}}, "other_structures": {"others_that_r²SCAN+rVV10_relaxed_to_within_0.01_to_0.2_eV_a_cell": 1, "some_with_other_sites_or_bonds (which needn't be the next lowest)": [{"r²SCAN+rVV10_energy_above_this_one_eV_a_cell": 0.17, "added_atoms": "2 O bonded to 1 Ni and 2 Si; 2 O bonded to 2 Si. Broken bonds of the surface's own: 4."}]}, "structure": {"about": "Relaxed in r²SCAN+rVV10, in Cartesian Å, and without its 32 deepest atoms.", "cell": [[10.179, 0.0, 0.0], [0.0, 11.095, 0.0], [0.0, 0.0, 26.0]], "added": ["O 5.25 1.35 9.73", "O 0.16 1.35 9.73", "O 2.71 6.97 9.73", "O 7.80 6.97 9.73"], "others": ["Si 6.34 2.26 8.80", "Si 1.25 2.26 8.80", "Si 3.80 6.07 8.80", "Si 8.89 6.07 8.80", "Si 4.34 0.41 8.66", "Si 9.43 0.41 8.66", "Si 1.79 7.92 8.66", "Si 6.88 7.92 8.66", "Ni 7.40 4.30 8.58", "Ni 2.31 4.30 8.58", "Ni 4.86 4.02 8.58", "Ni 9.95 4.02 8.58", "Ni 7.66 10.06 8.40", "Ni 5.11 9.35 8.40", "Ni 0.02 9.35 8.40", "Ni 2.57 10.06 8.40", "Ni 7.69 1.20 7.21", "Ni 5.15 7.12 7.21", "Ni 2.60 1.20 7.21", "Ni 0.06 7.12 7.21", "Si 6.04 10.75 6.99", "Si 0.95 10.75 6.99", "Si 3.50 8.67 6.99", "Si 8.59 8.67 6.99", "Si 3.46 3.30 6.98", "Si 0.91 5.03 6.98", "Si 6.00 5.03 6.98", "Si 8.55 3.30 6.98", "Ni 5.12 1.78 6.85", "Ni 0.03 1.78 6.85", "Ni 2.57 6.54 6.85", "Ni 7.66 6.54 6.85", "Ni 2.49 10.02 5.38", "Ni 5.04 9.39 5.38", "Ni 7.58 10.02 5.38", "Ni 10.13 9.39 5.38", "Si 6.78 2.31 5.35", "Si 1.69 2.31 5.35", "Si 4.23 6.01 5.35", "Si 9.32 6.01 5.35", "Si 4.11 0.47 5.33", "Si 9.20 0.47 5.33", "Si 1.57 7.85 5.33", "Si 6.66 7.85 5.33", "Ni 5.05 3.82 5.30", "Ni 10.14 3.82 5.30", "Ni 2.51 4.50 5.30", "Ni 7.60 4.50 5.30"]}, "run_times": ["r²SCAN+rVV10 relaxation of the starting surface in our DFT code, with other functionals' single points (80 atoms): 3,146 s on 16 vCPUs (Intel Xeon).", "r²SCAN+rVV10 relaxations of a gas in our DFT code, with other functionals' single points, 7 runs (1 to 3 atoms): 29 to 1,726 s each on 8 vCPUs (AMD EPYC).", "r²SCAN+rVV10 relaxations with the treatment undone, in our DFT code (80 atoms): 304 s on 32 vCPUs (Intel Xeon).", "r²SCAN+rVV10 relaxations of the surfaces that products leave behind, in our DFT code, with other functionals' single points, 2 runs (79 to 82 atoms): 815 to 1,953 s each on 32 vCPUs (Intel Xeon).", "basin hopping on the learned potentials PET-MAD-XS and PET-MAD-S (1.6), 3 runs (84 atoms): 733 to 1,487 s each on 16 vCPUs (AMD EPYC, Intel Xeon).", "random changes to structures, with no calculation: 5 s on 4 vCPUs (Intel Xeon).", "relaxations with a learned potential, and not DFT, 2 runs (84 atoms): 2 to 27 s each on one shared H100.", "r²SCAN+rVV10 relaxations of a coverage's candidates in our DFT code, with other functionals' single points, 2 runs (84 atoms): 2,095 to 4,146 s each on 32 vCPUs (AMD EPYC, Intel Xeon)."]}